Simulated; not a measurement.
{"formula": "LiUNbO6", "space_group": "P2_1/c", "property": "electric field gradients and quadrupole couplings", "method": {"name": "r²SCAN", "program": "dft", "known_error": "In our tests on 74 crystals, 83 quadrupole couplings of various elements lay typically 10% from the measured ones, and within 25% four times in five, though small ones can be far off."}, "notes": ["The gradients are for atoms at rest. Vzz is the tensor's principal value of largest size. A coupling is the size of eQVzz/h, for the isotope's tabulated quadrupole moment Q (Stone, IAEA, INDC(NDS)-0833, 2021). A site's number counts its element's sites in the structure's order. The gradients are calculated with harder PAW data than usual, which can change the gradients at elements other than U by about a tenth.", "Spin–orbit coupling is left out, which can move the gradients at and beside U. In our tests it moved some heavy elements' by next to nothing, and Bi's in Bi₂Se₃ by over half.", "The remaining notes are on the crystal's structure and ground state.", "Where empty 5f levels set the gap, that in r²SCAN can be far narrower than a hybrid functional's, and we haven't tested it against measurement.", "With spin–orbit coupling a gap in r²SCAN is usually too narrow, so it needn't be nearer the real one than the gap without."], "caution": "The crystal's structure or ground state is in some doubt; see the notes after the results.", "structure": {"cell": {"a": 10.244, "b": 6.439, "c": 7.551, "beta": 100.81}, "sites": [["Li", "4e", 0.0014, 0.0001, 0.3184], ["U", "4e", 0.307, 0.1987, 0.5786], ["Nb", "4e", 0.2748, 0.7493, 0.8192], ["O", "4e", 0.0975, 0.7483, 0.275], ["O", "4e", 0.1251, 0.161, 0.5332], ["O", "4e", 0.296, 0.0527, 0.2855], ["O", "4e", 0.3035, 0.0477, 0.868], ["O", "4e", 0.3107, 0.6745, 0.0788], ["O", "4e", 0.4875, 0.2176, 0.6249]], "relaxed_in": "r²SCAN", "starting_structure": "a calculated one from the Materials Project"}, "values": {"sites": {"Li": {"Vzz_1e21_V_per_m2": -0.23, "asymmetry": 0.11, "isotope": "7Li", "quadrupole_coupling_size_MHz": 0.227, "highest_NQR_line_MHz": 0.114}, "U": {"Vzz_1e21_V_per_m2": 73.4, "asymmetry": 0.19, "Vzz_axis": "towards a neighbouring O"}, "Nb": {"Vzz_1e21_V_per_m2": 8.26, "asymmetry": 0.79, "isotope": "93Nb", "quadrupole_coupling_size_MHz": 63.9, "highest_NQR_line_MHz": 10.1}, "O1": {"Vzz_1e21_V_per_m2": -1.46, "asymmetry": 0.71, "isotope": "17O", "quadrupole_coupling_size_MHz": 0.905, "highest_NQR_line_MHz": 0.251}, "O2": {"Vzz_1e21_V_per_m2": 1.81, "asymmetry": 0.1, "isotope": "17O", "quadrupole_coupling_size_MHz": 1.12, "highest_NQR_line_MHz": 0.335}, "O3": {"Vzz_1e21_V_per_m2": -3.92, "asymmetry": 0.38, "isotope": "17O", "quadrupole_coupling_size_MHz": 2.43, "highest_NQR_line_MHz": 0.708}, "O4": {"Vzz_1e21_V_per_m2": -3.6, "asymmetry": 0.39, "isotope": "17O", "quadrupole_coupling_size_MHz": 2.23, "highest_NQR_line_MHz": 0.651}, "O5": {"Vzz_1e21_V_per_m2": -4.0, "asymmetry": 0.07, "isotope": "17O", "quadrupole_coupling_size_MHz": 2.47, "highest_NQR_line_MHz": 0.742}, "O6": {"Vzz_1e21_V_per_m2": 2.97, "asymmetry": 0.05, "isotope": "17O", "quadrupole_coupling_size_MHz": 1.84, "highest_NQR_line_MHz": 0.552}}}, "ground_state": {"method": "r²SCAN", "program": "dft", "energy_above_hull_meV_per_atom": 0, "magnetic_order": "none"}, "notes_on_the_results": {"notes": ["The remaining notes are on the crystal's structure and ground state.", "The ground state's band edges weren't searched for again with spin–orbit coupling, so its gap with that may be too wide."]}, "run_times": {"this_property": ["r²SCAN single point with electric field gradients (36 atoms, 80 k-points, 800 eV cutoff): 57 s on 16 vCPUs (AMD EPYC)."]}}